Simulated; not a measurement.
{"formula": "LiGeN", "space_group": "P6_3mc", "property": "refractive index and optical absorption", "method": {"name": "r²SCAN+rVV10 by independent particles, moved to HSE06's gap, without excitons, local fields, phonons or spin–orbit coupling", "program": "dft", "known_error": "In our tests on 54 crystals with direct gaps over 1.2 eV, it missed the refractive index measured below the gap by 3% on average, while Abbe numbers were about a quarter too high, and absorption near the edge was often only half the measured."}, "notes": ["Local fields would lower the index and the absorption most for light polarised perpendicular to its layers. In our tests on four layered semiconductors, that index less the one within the layers was 0.2 to 0.6 too high, so a large birefringence may be half the real one, and a small one many times too small or of the wrong sign.", "The onsets share the error of HSE06's gap. In our tests on 150 semiconductors to which it gave 1 to 4 eV, HSE06 missed the measured gap by 0.3 eV on average, and was up to about 1 eV too narrow in ionic ones.", "Coordinates of k are in the reciprocal axes of the conventional cell.", "The remaining notes are on the crystal's structure and ground state.", "The gap in r²SCAN+rVV10 is typically 20 to 30% too narrow, by our tests."], "caution": "Some of these results are doubtful; see the notes after them.", "values": {"refractive_index_at_long_wavelengths": 2.64, "electronic_permittivity": 6.98, "refractive_index_at_589_nm": 2.88, "refractive_index_at_589_nm_by_polarisation": {"across c": 3.02, "along c": 2.57}, "birefringence_at_long_wavelengths": 0.337, "birefringence_at_589_nm": 0.454, "abbe_number": null, "onset_of_direct_absorption_at_1_per_μm_eV": 3.15, "onset_above_band_gap_eV": 0.93, "onset_of_direct_absorption_at_10_per_μm_eV": 3.16, "direct_absorption_at_589_nm_per_μm": 0, "efficiency_of_an_ideal_solar_cell_0.5_μm_thick_by_direct_absorption_percent": 2.1}, "structure": {"cell": {"a": 2.98, "c": 9.299}, "sites": [["Li", "2b", "1/3", "2/3", 0], ["Ge", "2a", 0, 0, 0.2456], ["N", "2b", "1/3", "2/3", 0.6412]], "relaxed_in": "r²SCAN+rVV10", "starting_structure": "a calculated one from the Materials Project"}, "ground_state": {"method": "r²SCAN+rVV10", "program": "dft", "energy_above_hull_meV_per_atom": 99, "magnetic_order": "none"}, "notes_on_the_results": {"notes": ["Every transition is moved up by 0.35 eV, which makes the least direct gap 3.15 eV, as in HSE06. The band gap in HSE06 is 2.22 eV, and without phonons nothing is absorbed between the two.", "The transition across r²SCAN+rVV10's least direct gap, at a point near k = (0.36, 0.29, 0), is allowed: its Kane energy 2|p|²/m is 3.18 eV, as a mean over polarisations (4.8 across c and 0.00 along c).", "Up to 10 eV, the mean ε₂, smoothed by 0.1 eV, has peaks of 11 at 4.0 eV, 11 at 7.1 eV and 6.1 at 9.1 eV.", "The mean index rises by 0.2404 from 656 to 486 nm, for an Abbe number of 7.8, which doesn't count, since with phonons the crystal would absorb some of that light across its indirect gap.", "Sunlight (AM1.5G) offers 10.3 mA/cm² above the band gap of 2.22 eV, of which a film 500 nm thick on a mirror, with no reflection at its front, absorbs 1.2 by direct transitions. With only the radiative loss of a perfect absorber with that gap, a film's efficiency would be 2.1%. With so indirect a gap a real film also absorbs with a phonon's help, as silicon does, and could be far more efficient."]}, "run_times": {"this_property": ["HSE06 single point with band energies (6 atoms, 192 k-points, bands at 4 k-points): 15 s on 16 vCPUs (Intel Xeon).", "r²SCAN+rVV10 single point with independent-particle optics (6 atoms, 300 k-points, 39 bands, k·p interpolation between the k-points): 26 s on 4 vCPUs (Intel Xeon).", "r²SCAN+rVV10 single point with independent-particle optics (6 atoms, 300 k-points, 1 k-point for the optics, 10 empty bands): 14 s on 4 vCPUs (Intel Xeon).", "Together these used 6.7 vCPU-minutes."]}}